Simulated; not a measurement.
{"formula": "Sr6ScAl(BO3)6", "space_group": "R-3", "property": "band gap under pressure", "method": {"name": "r²SCAN, from cells of slightly less and more volume with the shape and atoms relaxed, at 0 K", "program": "dft", "known_error": "In our tests of r²SCAN on nine mostly stiff crystals without moments, the gap's dE/d ln V was on average 1.0 eV from the measured one and its dE/dP 7 meV per GPa, though a soft crystal's error per GPa can be many times that."}, "notes": ["The remaining notes are on the crystal's structure and ground state.", "The gap in r²SCAN is typically 20 to 30% too narrow, by our tests."], "values": {"gap_slope_with_pressure_meV_per_GPa": 32.8, "gap_slope_with_log_volume_eV": -3.2, "least_direct_gap_slope_with_log_volume_eV": -3.41, "hydrostatic_bulk_modulus_GPa": 97.5}, "structure": {"cell": {"a": 12.04, "c": 9.002}, "sites": [["Sr", "18f", 0.0401, 0.4727, 0.305], ["Sc", "3a", 0, 0, 0], ["Al", "3b", 0, 0, 0.5], ["B", "18f", 0.056, 0.1864, 0.2388], ["O", "18f", 0.0108, 0.2643, 0.1914], ["O", "18f", 0.0279, 0.8754, 0.1428], ["O", "18f", 0.0439, 0.1501, 0.3862]], "relaxed_in": "r²SCAN", "starting_structure": "a calculated one from the Materials Cloud three-dimensional crystals database, as copied in the data set Massive Atomic Diversity"}, "ground_state": {"method": "r²SCAN", "program": "dft", "energy_above_hull_meV_per_atom": 0, "band_gap_eV": 5.37, "magnetic_order": "none"}, "notes_on_the_results": {"notes": ["With 2% less and more volume (steps of 0.02 in ln V), and the shape and atoms relaxed, the pressure changes by +2.05 and −1.85 GPa, which is a bulk modulus of 97.5 GPa. Each 1% of volume changes a by 0.40% and c by 0.20%.", "The r²SCAN gap changes by +64 meV when squeezed and by −64 meV when stretched, so dE/d ln V is −3.20 eV and dE/dP is 32.8 meV per GPa.", "The least direct gap changes by +68 meV when squeezed and by −68 meV when stretched, so its dE/d ln V is −3.41 eV and its dE/dP is 35.0 meV per GPa."]}, "run_times": {"this_property": ["r²SCAN relaxation in a fixed cell, 5 runs (32 atoms, 100 k-points): from 13 s (3 steps) to 27 s (6 steps) on 16 vCPUs (AMD EPYC), summing to 97 s.", "r²SCAN single point with band energies, 3 runs (32 atoms, 3×3×3 k-mesh, bands at 18 k-points): 6 to 7 s each on 16 vCPUs (AMD EPYC), summing to 20 s.", "Together these used 31 vCPU-minutes."]}}